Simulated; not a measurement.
{"formula": "SrBiSe3", "space_group": "P2_12_12_1", "property": "electric field gradients and quadrupole couplings", "method": {"name": "r²SCAN+rVV10", "program": "dft", "known_error": "In our tests on 74 crystals, 83 quadrupole couplings of various elements lay typically 10% from the measured ones, and within 25% four times in five, though small ones can be far off."}, "notes": ["The gradients are for atoms at rest. Vzz is the tensor's principal value of largest size. A coupling is the size of eQVzz/h, for the isotope's tabulated quadrupole moment Q (Stone, IAEA, INDC(NDS)-0833, 2021, and for Bi arXiv:2503.19488). A site's number counts its element's sites in the structure's order. The gradients are calculated with harder PAW data than usual, which can change the gradients at elements other than Bi by about a tenth.", "Spin–orbit coupling is left out, which can move the gradients at and beside Bi. In our tests it moved some heavy elements' by next to nothing, and Bi's in Bi₂Se₃ by over half.", "The remaining notes are on the crystal's structure and ground state.", "The ground state's band edges weren't searched for again with spin–orbit coupling, so its gap with that may be too wide. The ground state's two gaps alone don't show whether spin–orbit coupling has inverted the bands.", "Without spin–orbit coupling, the gap in r²SCAN+rVV10 of a compound of Pb, Bi or Po can be far wider than the real one, as it is in PbTe and Bi₂Te₃.", "With spin–orbit coupling a gap in r²SCAN+rVV10 is usually too narrow, unless the bands are inverted, so it needn't be nearer the real one than the gap without."], "structure": {"cell": {"a": 4.228, "b": 15.819, "c": 33.517}, "sites": [["Sr", "4a", 0.1975, 0.0332, 0.0768], ["Sr", "4a", 0.2292, 0.9609, 0.2073], ["Sr", "4a", 0.226, 0.1182, 0.9533], ["Sr", "4a", 0.2403, 0.1866, 0.8266], ["Bi", "4a", 0.228, 0.7997, 0.7722], ["Bi", "4a", 0.2265, 0.7007, 0.8903], ["Bi", "4a", 0.2264, 0.5533, 0.1393], ["Bi", "4a", 0.2271, 0.6296, 0.0153], ["Se", "4a", 0.0989, 0.3061, 0.9079], ["Se", "4a", 0.2019, 0.6368, 0.2763], ["Se", "4a", 0.2056, 0.7576, 0.166], ["Se", "4a", 0.2059, 0.8324, 0.0485], ["Se", "4a", 0.2141, 0.5395, 0.8631], ["Se", "4a", 0.2134, 0.4683, 0.9916], ["Se", "4a", 0.2156, 0.8984, 0.9281], ["Se", "4a", 0.2254, 0.3932, 0.1146], ["Se", "4a", 0.2243, 0.9795, 0.8083], ["Se", "4a", 0.2373, 0.167, 0.1474], ["Se", "4a", 0.2426, 0.639, 0.7405], ["Se", "4a", 0.2551, 0.7724, 0.5364]], "relaxed_in": "r²SCAN+rVV10", "starting_structure": "a calculated one from the Materials Project"}, "values": {"sites": {"Sr1": {"Vzz_1e21_V_per_m2": 3.57, "asymmetry": 0.45, "isotope": "87Sr", "quadrupole_coupling_size_MHz": 26.3, "highest_NQR_line_MHz": 4.31}, "Sr2": {"Vzz_1e21_V_per_m2": 4.35, "asymmetry": 0.42, "isotope": "87Sr", "quadrupole_coupling_size_MHz": 32.1, "highest_NQR_line_MHz": 5.27}, "Sr3": {"Vzz_1e21_V_per_m2": 3.7, "asymmetry": 0.22, "isotope": "87Sr", "quadrupole_coupling_size_MHz": 27.3, "highest_NQR_line_MHz": 4.52}, "Sr4": {"Vzz_1e21_V_per_m2": -1.75, "asymmetry": 0.69, "isotope": "87Sr", "quadrupole_coupling_size_MHz": 12.9, "highest_NQR_line_MHz": 2.07}, "Bi1": {"Vzz_1e21_V_per_m2": 25.7, "asymmetry": 0.42, "Vzz_axis": "towards a neighbouring Se", "isotope": "209Bi", "quadrupole_coupling_size_MHz": 263, "highest_NQR_line_MHz": 43.1}, "Bi2": {"Vzz_1e21_V_per_m2": -30.4, "asymmetry": 0.28, "Vzz_axis": "towards a neighbouring Se", "isotope": "209Bi", "quadrupole_coupling_size_MHz": 310, "highest_NQR_line_MHz": 51.4}, "Bi3": {"Vzz_1e21_V_per_m2": -34.3, "asymmetry": 0.12, "Vzz_axis": "at 14° to its shortest bond (to Se)", "isotope": "209Bi", "quadrupole_coupling_size_MHz": 350, "highest_NQR_line_MHz": 58.3}, "Bi4": {"Vzz_1e21_V_per_m2": -37.7, "asymmetry": 0.05, "Vzz_axis": "towards a neighbouring Se", "isotope": "209Bi", "quadrupole_coupling_size_MHz": 385, "highest_NQR_line_MHz": 64.2}, "Se1": {"Vzz_1e21_V_per_m2": -53.3, "asymmetry": 0.32}, "Se2": {"Vzz_1e21_V_per_m2": -23.6, "asymmetry": 0.35}, "Se3": {"Vzz_1e21_V_per_m2": -21.8, "asymmetry": 0.09}, "Se4": {"Vzz_1e21_V_per_m2": -20.6, "asymmetry": 0.18}, "Se5": {"Vzz_1e21_V_per_m2": 24.5, "asymmetry": 0.16}, "Se6": {"Vzz_1e21_V_per_m2": 26.1, "asymmetry": 0.12}, "Se7": {"Vzz_1e21_V_per_m2": -22.2, "asymmetry": 0.25}, "Se8": {"Vzz_1e21_V_per_m2": 25.0, "asymmetry": 0.05}, "Se9": {"Vzz_1e21_V_per_m2": -20.2, "asymmetry": 0.53}, "Se10": {"Vzz_1e21_V_per_m2": 58.1, "asymmetry": 0.1}, "Se11": {"Vzz_1e21_V_per_m2": 20.1, "asymmetry": 0.19}, "Se12": {"Vzz_1e21_V_per_m2": 52.9, "asymmetry": 0.21}}}, "ground_state": {"method": "r²SCAN+rVV10", "program": "dft", "energy_above_hull_meV_per_atom": 0, "magnetic_order": "none"}, "notes_on_the_results": {"notes": ["By Löwdin's projections, Bi2's p orbital along the axis of Vzz holds 0.82 electrons, and the two across it 0.75 each on average; Bi3's p orbital along the axis of Vzz holds 0.85 electrons, and the two across it 0.76 each on average; Bi4's p orbital along the axis of Vzz holds 0.84 electrons, and the two across it 0.75 each on average. These counts move charge from anions to cations, so they compare only between sites with like neighbours, and to about 0.03 electron. In our tests an imbalance of under 0.2 electron followed the gradient poorly."]}, "run_times": {"this_property": ["r²SCAN+rVV10 single point with electric field gradients (80 atoms, 20 k-points, 800 eV cutoff): 13 min on 32 vCPUs (Intel Xeon).", "r²SCAN+rVV10 single point (80 atoms, 20 k-points): 7.6 min on 16 vCPUs (AMD EPYC).", "Together these used 9.0 vCPU-hours."]}}